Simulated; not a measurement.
{"formula": "CrPd6Sb", "space_group": "P4/mmm", "property": "electric field gradients and quadrupole couplings", "method": {"name": "r²SCAN", "program": "our DFT code", "known_error": "In our tests on 74 crystals, none a known magnet or with a U, 83 quadrupole couplings lay typically 10% from the measured ones, but small ones can be far off, and in four salts with nearly degenerate d orbitals Fe's Mössbauer splittings were mostly 1.6 to 3 times too large."}, "notes": ["The gradients are for atoms at rest. Vzz is the tensor's principal value of largest size. A coupling is the size of eQVzz/h, for the isotope's tabulated quadrupole moment Q (Stone, IAEA, INDC(NDS)-0833, 2021). A site's number counts its element's sites in the structure's order.", "Spin–orbit coupling is left out, which can move the gradients at and beside Sb. In our tests it moved some heavy elements' by next to nothing, and Bi's in Bi₂Se₃ by over half.", "The gradients are those of the magnetic state, whose order, uneven filling of the orbitals or slight distortion can give a site a gradient or an asymmetry that the structure's symmetry forbids. Where it makes a site's atoms differ, the largest is given. An NQR line leaves out the hyperfine field of that order, which would split it.", "The remaining notes are on the crystal's structure and ground state.", "r²SCAN puts the magnetic metals Cr, Fe and Co too low in energy beside many of their compounds, so one that has been made can seem unstable, most of all where that element is among its competing phases.", "r²SCAN can give a metal moments that are too large, or that the real one lacks, and can choose the wrong order."], "caution": "Some of these results are doubtful; see the notes after them.", "structure": {"cell": {"a": 3.981, "c": 7.816}, "sites": [["Cr", "1a", 0, 0, 0], ["Pd", "1c", 0.5, 0.5, 0], ["Pd", "1d", 0.5, 0.5, 0.5], ["Pd", "4i", 0, 0.5, 0.2458], ["Sb", "1b", 0, 0, 0.5]], "relaxed_in": "r²SCAN", "starting_structure": "a calculated one from the Alexandria database"}, "values": {"sites": {"Cr": {"Vzz_1e21_V_per_m2": -0.58, "asymmetry": 0.0, "isotope": "53Cr", "quadrupole_coupling_size_MHz": 2.12, "highest_NQR_line_MHz": 1.06}, "Pd1": {"Vzz_1e21_V_per_m2": -3.73, "asymmetry": 0.0, "isotope": "105Pd", "quadrupole_coupling_size_MHz": 59.6, "highest_NQR_line_MHz": 17.9}, "Pd2": {"Vzz_1e21_V_per_m2": -8.44, "asymmetry": 0.0, "isotope": "105Pd", "quadrupole_coupling_size_MHz": 135, "highest_NQR_line_MHz": 40.4}, "Pd3": {"Vzz_1e21_V_per_m2": -6.78, "asymmetry": 0.01, "isotope": "105Pd", "quadrupole_coupling_size_MHz": 108, "highest_NQR_line_MHz": 32.4}, "Sb": {"Vzz_1e21_V_per_m2": -0.37, "asymmetry": 0.0, "Vzz_axis": "along c", "isotope": "121Sb", "quadrupole_coupling_size_MHz": 4.81, "highest_NQR_line_MHz": 1.44}}}, "ground_state": {"method": "r²SCAN", "program": "our DFT code", "energy_above_hull_meV_per_atom": 27, "magnetic_order": "antiferromagnetic"}, "notes_on_the_results": {"notes": ["At Sb, a coarser mesh of k-points changes the gradient by 18%.", "By Löwdin's projections, Sb's p orbital along the axis of Vzz holds 1.05 electrons, and the two across it 1.04 each on average. These counts move charge from anions to cations, so they compare only between sites with like neighbours, and to about 0.03 electron. In our tests an imbalance of under 0.2 electron followed the gradient poorly.", "The gradient at Pd1, Pd2 and Pd3 is what is left of large parts that cancel. In our repeats of gradients over 0.3 × 10²¹ V/m² that passed our other checks, our DFT code's and VASP's sizes differed by over a quarter at 3 of 36 sites of Pd and 12 of 55 of Pt.", "At Cr, Pd1, Pd2 and Pd3, a coarser mesh of k-points may change the gradient by up to a quarter, or by 0.04 × 10²¹ V/m² where it is small."]}, "run_times": {"this_property": ["Our DFT code, r²SCAN single point with electric field gradients, 2 runs (16 atoms, spin-polarised): 50 s (392 k-points) and 73 s (768 k-points) on 16 vCPUs (AMD EPYC).", "Our DFT code, r²SCAN single point (16 atoms, 392 k-points, spin-polarised): 57 s on 16 vCPUs (AMD EPYC).", "Together these used 48 vCPU-minutes."]}}